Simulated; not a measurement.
{"formula": "Ti3TlN", "space_group": "Pm-3m", "property": "electric field gradients and quadrupole couplings", "method": {"name": "r²SCAN", "program": "dft", "known_error": "In our tests on 74 crystals, none a known magnet or with a U, 83 quadrupole couplings lay typically 10% from the measured ones, but small ones can be far off, and in four salts with nearly degenerate d orbitals Fe's Mössbauer splittings were mostly 1.6 to 3 times too large."}, "notes": ["The gradients are for atoms at rest. Vzz is the tensor's principal value of largest size. A coupling is the size of eQVzz/h, for the isotope's tabulated quadrupole moment Q (Stone, IAEA, INDC(NDS)-0833, 2021).", "Spin–orbit coupling is left out, which can move the gradients at and beside Tl. In our tests it moved some heavy elements' by next to nothing, and Bi's in Bi₂Se₃ by over half.", "We haven't compared a gradient at Tl with measurement, so the known error doesn't cover it.", "The remaining notes are on the crystal's structure and ground state.", "A real form can lie above another if it is made at high pressure or temperature. DFT can also misrank two forms, as r²SCAN puts rutile above anatase, and hcp Co above bcc."], "caution": "Some of these results are doubtful; see the notes after them.", "values": {"sites": {"Ti": {"Vzz_1e21_V_per_m2": -9.28, "asymmetry": 0.0, "Vzz_axis": "along ⟨100⟩ (towards a neighbouring N)", "isotope": "49Ti", "quadrupole_coupling_size_MHz": 55.4, "highest_NQR_line_MHz": 11.9}, "Tl": {"Vzz_1e21_V_per_m2": -0.96, "asymmetry": 0.0}, "N": {"Vzz_1e21_V_per_m2": -1.53, "asymmetry": 0.0, "isotope": "14N", "quadrupole_coupling_size_MHz": 0.756, "highest_NQR_line_MHz": 0.567}}}, "structure": {"cell": {"a": 4.207}, "sites": [["Ti", "3c", 0, 0.5, 0.5], ["Tl", "1a", 0, 0, 0], ["N", "1b", 0.5, 0.5, 0.5]], "relaxed_in": "r²SCAN", "starting_structure": "a calculated one from the Materials Project"}, "ground_state": {"method": "r²SCAN", "program": "dft", "energy_above_hull_meV_per_atom": 37, "magnetic_order": "antiferromagnetic"}, "notes_on_the_results": {"notes": ["Among the atoms of Ti, Vzz lies along 3 different directions.", "At Tl and N, a coarser mesh of k-points may change the gradient by up to a quarter, or by 0.04 × 10²¹ V/m² where it is small.", "The gradients are those of the magnetic state, whose order, uneven filling of the orbitals or slight distortion can give a site a gradient or an asymmetry that the structure's symmetry forbids. Where it makes a site's atoms differ, the largest is given. Vzz runs from −9.28 to −7.05 at Ti. An NQR line leaves out the hyperfine field of that order, which would split it.", "The remaining notes are on the crystal's structure and ground state.", "The crystal lies 37 meV per atom above another structure of this formula, one from OQMD in space group Cmcm.", "DFT often gives a metal weak moments that the real one lacks, so this one's may not be real.", "In its magnetic order, a distortion strains the crystal by up to 2.5% and shifts atoms by up to 0.03 Å, which is averaged out in the structure that is given."]}, "run_times": {"this_property": ["r²SCAN single point with electric field gradients, 2 runs (10 atoms, spin-polarised): 48 s (1,210 k-points) and 1.9 min (2,700 k-points) on 16 vCPUs (AMD EPYC)."]}}